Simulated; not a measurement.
{"formula": "YRh5In4", "space_group": "P4/mmm", "property": "electric field gradients and quadrupole couplings", "method": {"name": "r²SCAN", "program": "dft", "known_error": "In our tests on 74 crystals, 83 quadrupole couplings of various elements lay typically 10% from the measured ones, and within 25% four times in five, though small ones can be far off."}, "notes": ["The gradients are for atoms at rest. Vzz is the tensor's principal value of largest size. A coupling is the size of eQVzz/h, for the isotope's tabulated quadrupole moment Q (Stone, IAEA, INDC(NDS)-0833, 2021). A site's number counts its element's sites in the structure's order.", "Spin–orbit coupling is left out, which can move the gradients at and beside In. In our tests it moved some heavy elements' by next to nothing, and Bi's in Bi₂Se₃ by over half."], "caution": "Some of these results are doubtful; see the notes after them.", "structure": {"cell": {"a": 3.278, "c": 15.928}, "sites": [["Y", "1a", 0, 0, 0], ["Rh", "1d", 0.5, 0.5, 0.5], ["Rh", "2h", 0.5, 0.5, 0.1098], ["Rh", "2h", 0.5, 0.5, 0.3046], ["In", "2g", 0, 0, 0.2061], ["In", "2g", 0, 0, 0.402]], "relaxed_in": "r²SCAN", "starting_structure": "a calculated one from the Alexandria database"}, "values": {"sites": {"Y": {"Vzz_1e21_V_per_m2": -0.64, "asymmetry": 0.0}, "Rh1": {"Vzz_1e21_V_per_m2": -2.45, "asymmetry": 0.0}, "Rh2": {"Vzz_1e21_V_per_m2": 0.25, "asymmetry": 0.0}, "Rh3": {"Vzz_1e21_V_per_m2": -2.14, "asymmetry": 0.0}, "In1": {"Vzz_1e21_V_per_m2": -2.48, "asymmetry": 0.0, "Vzz_axis": "along c", "isotope": "115In", "quadrupole_coupling_size_MHz": 46.4, "highest_NQR_line_MHz": 7.73}, "In2": {"Vzz_1e21_V_per_m2": 0.57, "asymmetry": 0.0, "Vzz_axis": "along c (towards a neighbouring In)", "isotope": "115In", "quadrupole_coupling_size_MHz": 10.6, "highest_NQR_line_MHz": 1.76}}}, "ground_state": {"method": "r²SCAN", "program": "dft", "energy_above_hull_meV_per_atom": 67, "magnetic_order": "none"}, "notes_on_the_results": {"notes": ["By Löwdin's projections, In1's p orbital along the axis of Vzz holds 0.75 electrons, and the two across it 0.69 each on average; In2's p orbital along the axis of Vzz holds 0.69 electrons, and the two across it 0.70 each on average. These counts move charge from anions to cations, so they compare only between sites with like neighbours, and to about 0.03 electron. In our tests an imbalance of under 0.2 electron followed the gradient poorly.", "At Y, Rh1, Rh2 and Rh3, a coarser mesh of k-points may change the gradient by up to a quarter, or by 0.04 × 10²¹ V/m² where it is small."]}, "run_times": {"this_property": ["r²SCAN single point with electric field gradients, 2 runs (10 atoms): 10 s (1,176 k-points) and 18 s (2,352 k-points) on 16 vCPUs.", "r²SCAN single point (10 atoms, 484 k-points): 14 s on 4 vCPUs (AMD EPYC).", "Together these used 8.4 vCPU-minutes."]}}